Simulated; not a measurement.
{"formula": "V4CoPt5", "space_group": "Pmmm", "property": "magnetic ground state among collinear orders", "method": {"name": "r²SCAN", "program": "dft", "known_error": "On metals of V to Ni other than oxides and halides in our tests, it told rightly whether a magnet has a net moment or is an antiferromagnet in 82 of 96, made strong magnets' net moments 14% too large on average, and gave moments to 13 of 22 that have no magnetic order. Its competing phases and elements may have used any of our builds. Put on one zero, their energies agreed within 0.13 meV per atom in nine of ten, but about one magnetic run in fifty ended in another state."}, "notes": ["The moments are spins alone, and a site's is that within a sphere whose radius is about 0.4 of its atom's shortest bond.", "A label such as V1 counts that element's sites, in the structure's order.", "The values with spin–orbit coupling rest on a further run, with no atom moved and the spins started along c. All the others leave it out.", "r²SCAN puts the magnetic metals Cr, Fe and Co too low in energy beside many of their compounds, so one that has been made can seem unstable, most of all where that element is among its competing phases.", "Plain r²SCAN's moments in the antiferromagnetic metals that we tested were about right where the measured ones are large, but 1 to 2 μB too high where those are about 2 μB or less. Plain r²SCAN also gives moments, small or large, to many metals that have no magnetic order."], "caution": "Some of these results are doubtful; see the notes after them.", "structure": {"cell": {"a": 2.702, "b": 3.846, "c": 13.533}, "sites": [["V", "2q", 0, 0, 0.1966], ["V", "2q", 0, 0, 0.3982], ["Co", "1a", 0, 0, 0], ["Pt", "1h", 0.5, 0.5, 0.5], ["Pt", "2t", 0.5, 0.5, 0.0981], ["Pt", "2t", 0.5, 0.5, 0.2992]], "relaxed_in": "r²SCAN", "starting_structure": "a calculated one from the Alexandria database"}, "values": {"magnetic_order": "antiferromagnetic", "kind_of_order_is_decided_in_this_method": false, "net_moment_μB_per_formula_unit": 0.0, "site_moments_μB": {"V1": [1.15, -1.15], "V2": [1.18, -1.18], "Co": [1.93, -1.93]}, "with_spin_orbit": {"sizes_of_spin_moments_μB": {"V": 1.16, "Co": 1.92}}, "without_it_on_the_same_k_points": {"sizes_of_spin_moments_μB": {"V": 1.17, "Co": 1.93}}, "list_of_orders": [{"order": "spins opposed in all of the Co–V1 pairs at 2.66 Å and 1/3 of the V2–V2 pairs at 2.68 Å (0.6 μB on V)", "energy_meV_per_magnetic_atom": -3.7}, {"order": "the ground state's order (spins opposed in none of the Co–V1 pairs at 2.66 Å and all of the V2–V2 pairs at 2.68 Å)", "energy_meV_per_magnetic_atom": -3.4}, {"order": "spins opposed in none of the Co–V1 pairs at 2.66 Å and 5/6 of the V2–V2 pairs at 2.68 Å", "energy_meV_per_magnetic_atom": -1.0}, {"order": "parallel spins (0.3 μB on only half of the V)", "energy_meV_per_magnetic_atom": 0}]}, "ground_state": {"method": "r²SCAN", "program": "dft", "energy_above_hull_meV_per_atom": 58}, "notes_on_the_results": {"notes": ["By their coarse meshes of k-points, the list's energies can be several meV off.", "The magnetic order is undecided, since the lowest states are too close to rank with confidence. One of them has a net moment of 1.3 μB per formula unit, and the values are for another. Spins are parallel out to 2.66 Å, and opposed in all of the Co–Co pairs at 2.70 Å and in all of the V1–V1 pairs at 2.70 Å.", "This is the lowest state found from 14 collinear starts. The list's distances and energies, per V or Co atom, are from rougher runs with fewer k-points, on the structure relaxed from parallel spins. With the two compared states relaxed and with the full k-points, this state lies 10.3 meV per V or Co atom below parallel spins. The order that is lowest in the list has no final run to set against this one, so the pattern of the opposed spins is in doubt. The list leaves out further states, from +0.6 up."]}}